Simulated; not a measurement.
{"defect": "a vacancy of O", "place": "7.3 Å from the electrode's outer plane at interface 2, in the amorphous ZrO₂", "stack": "amorphous ZrO₂ between TiN(001) electrodes with 5.2 more O per nm²", "series": ["A vacancy of O, in a stack of amorphous ZrO₂ between TiN(001) electrodes with 5.2 more O per nm², by its depth"], "model": "The clean cell has 298 atoms and an area of 116 Å², with sides of 10.8 and 10.8 Å. It repeats the electrode and the oxide with no vacuum, so it's a shorted capacitor with two interfaces, whose outer planes of metal are 19.7 Å apart. The electrode is 5 atomic planes of rock-salt TiN(001). It has r²SCAN's lattice. The oxide has 6 O atoms beyond its formula for each interface. So thin a glass lies partly in layers along the electrodes. The learned potential PET-MAD melted the oxide and cooled it over 19 ps to its bulk's density, with springs that kept the electrode whole and the layers from mixing. r²SCAN took the lowest of 3 such stacks, tried 28 local disturbances on it (none of the last round lowered it by over 0.06 eV), and relaxed its atoms and period. It is one model, and a real interface has many structures. A barrier comes from a straight line through the oxide's inner potentials, extended towards the metal, though in a glass they can bend. ", "method": "Plane-wave PAW DFT in our DFT code, with waves that fade out about a cutoff of 510 eV and end at 561, a shifted 2×2×1 k-mesh and 0.2 eV of Gaussian smearing, extrapolated to none. The meta-GGA r²SCAN and the screened hybrid HSE06 each relaxed all the atoms, and the meta-GGA LAK is a single point on r²SCAN's structures. Each functional's last run had a search for lower electronic states, and a free spin unless a note says otherwise. A hybrid gives the oxide the widest gap of these, and is the least suited to the metal. The learned potential PET-MAD relaxed 14 starts at this site. r²SCAN relaxed 2 of the resulting forms and the unrelaxed site, and then the lowest with its ions moved as for a higher and a lower charge. HSE06 began from r²SCAN's lowest, from any near rival of another charge, from the unrelaxed site, and with those moves if a level lay near the Fermi level. Before r²SCAN's lowest form was chosen, another learned potential relaxed 64 distortions of the best so far, which gave no new form to try. The lattice is the clean stack's. Every formation energy includes r²SCAN's step to a 4×4×1 mesh, which is +0.13 eV. The oxide's band edges are its bulk's in the same functional, lined up by the potential at its inner atoms. A glass's lie in the tails of its bands. The cell is neutral, so any charge on the defect comes from the electrodes, whose Fermi level sets it. Every value is for this cell's 8.6 × 10¹³ defects per cm², with no correction to a lone defect. Inside the oxide that density favours smaller charges, lowers a positive defect's levels and raises a negative one's. No value has vibrations or temperature.", "known_errors": "Against 10 measured barriers for electrons, in stacks with stoichiometric interfaces, HSE06 was 1.34 eV off on average (42% of their size), mostly too low. That failed our check, as it did no better between like cases than predicting no change. Against 8 measured barriers for electrons, in stacks with oxidised interfaces, HSE06 was 0.80 eV off on average (25% of their size), mostly too low. That failed our check, as it did no better between like cases than predicting no change. A defect's shift of the barrier had the measured sign in 9 of 9 cases in HSE06, as a median over sites, though 7 of those medians were under 0.1 eV. No formation energy or size of a shift was checked. Where this model's barriers differ from a real gate's, a defect inside the oxide can take another charge there, and its energy differs by about its charge times that. In r²SCAN, doubling the cell's area (at one k-point) lowered the formation energies of charged defects inside the oxide by 0.07 to 0.21 eV in HfO₂ (four cases, averaging 3.5% of their mean size) and by 0.4 to 0.5 eV in SiO₂ (three, 23%). It moved two in amorphous Al₂O₃ by −0.1 and +0.7 eV, the second of which had rebuilt the small cell's glass, and two at an interface by up to 0.06 eV. A harder search, from other random starts, agreed within 0.02 eV in 22 of 23 sampled cases, and lowered one O vacancy in a glass by 1.4 eV (23%). Both used only PET-MAD. Further starts from another learned potential lowered 5 of 50 cases by over 0.1 eV, by a median of 0.4 eV (19%) and up to 4.8, and the method says whether this case had those. No search annealed, so a lower form can still be missed, above all in a glass.", "notes": ["In every relaxation with r²SCAN the vacancy hopped or its surroundings rebonded, so those values are of what it became. The place, bonds and peaks given are the first site's, and it may now lie several Å from there.", "In r²SCAN O243 has left its site, 7.6 Å from the electrode's outer plane at interface 2, in the amorphous ZrO₂, for a place 1.8 Å away and 7.0 Å from the electrode's outer plane at interface 2, in the amorphous ZrO₂. So the values are of the defect together with that rearrangement.", "The values in HSE06 are of another structure than r²SCAN's lowest, which doesn't have the same rearrangement.", "It's only metastable here: a relaxation in which the vacancy hopped or its surroundings rebonded gave a lower formation energy, of about 2.93 eV in HSE06.", "In HSE06 and r²SCAN the bonding also changed over 5 Å from the defect (12 bonds), which is particular to this model, and the bands' shifts include that dipole. Atoms there moved by up to 1.2 Å, so in another cell the energy could differ by half an eV or more.", "By a continuum model that is good to about a factor of two, with a charge of +2 its periodic copies raise the formation energy by roughly 0.2 eV, against a lone defect's between the same electrodes."], "conventions": "A formation energy exchanges atoms with O₂ molecules. Edges and peaks count from the Fermi level, and the near atoms' places from the defect, with z rising through the oxide from interface 1 to 2. The barrier runs from the Fermi level to the oxide's conduction edge, and HSE06's is for its own relaxed stack. The bands' shift fades towards a far electrode because the two are shorted. A peak is one in the density of Kohn–Sham states on the oxide's atoms near the defect, between −5 and +2.8 eV, and isn't a charge transition level. An orbital of both spins that lay wholly on those atoms would count as two states. The defect's charge state counts from the clean site, and is inferred from the count of electrons, the spin and the electrode's gain of Bader electrons, where those agree. Other charge states are given if they were found within 0.7 eV in r²SCAN, or 0.35 in HSE06. The electrode's gain is a tenth to four fifths of the charge, since the oxide's polarisation offsets part of it, and its outer layer can take part. The energy of moving this site's O atom elsewhere is the vacancy's formation energy plus that of the O in its new place, in a separate cell with r²SCAN's structure, so the two don't interact. A negative scavenging energy means that the electrode's interior would take it. An O that is added at the interface often takes another's site and pushes that one along it or into the oxide, so its energy depends on this model's structure.", "the_site_in_the_clean_stack_in_r²SCAN": [{"atom": "O207", "bonds_angstrom": ["Zr 1.99", "Zr 2.07", "Zr 2.23"], "bader_charge": -1.3}], "formation_energy_eV": {"HSE06": 3.73, "LAK": 2.74, "r²SCAN": 2.94}, "inferred_charge_state": {"HSE06": "+2", "LAK": "+2", "r²SCAN": "+2"}, "scavenging_energies_eV": {"on an inner site of the electrode's N, which is pushed towards the interface or into it": {"HSE06": 3.56, "LAK": 2.78, "r²SCAN": 2.74}, "in a vacancy of N that the electrode already has": {"HSE06": -0.61, "LAK": -1.88, "r²SCAN": -1.8}}, "moving_its_O_to_the_nearer_interface_eV": {"HSE06": 2.5, "LAK": 0.99, "r²SCAN": 1.31}, "electron_barrier_of_the_clean_interface_eV": {"HSE06": 1.86, "LAK": 1.61, "r²SCAN": 1.62}, "agreement_of_the_functionals": {"formation_energy": "the same sign in all, with a spread of 0.99 eV, or 32% of its mean size"}, "relaxed_structure": {"HSE06": {"bonds_angstrom": {"Zr238": {"O153": 1.96, "O139": 2.07, "O296": 2.14, "O146": 2.17, "O265": 2.23, "O184": 2.3}, "Zr177": {"O243": 2.02, "O155": 2.04, "O186": 2.07, "O267": 2.11, "O278": 2.22, "O131": 2.3}, "Zr171": {"O160": 1.94, "O168": 2.06, "O265": 2.08, "O285": 2.09, "O196": 2.29, "O243": 2.45}}, "distances_across_the_vacancy_angstrom": {"Zr238–Zr171": {"now": 3.95, "clean": 3.54}, "Zr177–Zr171": {"now": 3.8, "clean": 3.61}, "Zr238–Zr177": {"now": 3.94, "clean": 3.7}}, "new_bonds_between_host_atoms_angstrom": {"Zr140–O268": 2.27, "O146–Zr238": 2.17, "O149–Zr272": 2.42, "Zr162–O198": 2.26, "O168–Zr187": 2.28, "Zr171–O196": 2.29, "Zr171–O243": 2.45, "Zr183–O193": 2.39, "O186–Zr212": 2.83, "O209–Zr231": 2.42}, "broken_bonds_angstrom": {"Zr140–O160": 3.27, "O142–Zr173": 3.17, "O165–Zr187": 3.27, "Zr171–O222": 3.04, "Zr183–O259": 2.99, "O234–Zr275": 3.15, "O236–Zr272": 3.0, "Zr242–O265": 3.28, "O243–Zr249": 3.46}, "largest_move_of_a_host_atom_angstrom": {"within 5 Å": 1.06, "beyond": 0.67}, "near_atoms_angstrom": {"O265": [0.51, 1.52, -0.19], "O243": [1.18, -1.37, -0.16], "Zr238": [-0.6, 0.93, 1.66], "O296": [-2.13, -0.2, 0.66], "Zr177": [-0.57, -2.07, -0.89], "Zr171": [2.08, 0.64, -1.23], "O146": [1.18, -0.13, 2.3], "O267": [-1.81, -0.65, -1.82], "O285": [0.83, -0.18, -2.7], "O184": [-1.88, 2.43, 0.48], "O186": [-1.85, -2.68, 0.61], "Zr201": [-3.16, 0.81, -0.75], "Zr250": [2.64, -1.67, 1.35], "O168": [3.47, -0.09, 0.11], "Zr272": [-0.52, 3.35, -0.92], "O153": [-1.63, 0.26, 3.2], "O149": [-2.12, 1.98, -2.12], "O139": [0.29, 2.5, 2.66], "O155": [0.29, -2.91, -2.55], "O278": [0.14, -3.92, 0.12], "O160": [3.33, 2.03, -1.75], "O196": [3.41, -0.74, -2.49], "O131": [-2.08, -3.42, -1.97]}}, "r²SCAN": {"bonds_angstrom": {"Zr238": {"O153": 1.94, "O243": 2.13, "O184": 2.15, "O139": 2.15, "O146": 2.21, "O296": 2.5, "O265": 2.59}, "Zr177": {"O243": 2.05, "O186": 2.06, "O267": 2.12, "O155": 2.17, "O278": 2.18, "O131": 2.24, "O296": 2.37}, "Zr171": {"O160": 2.01, "O285": 2.1, "O168": 2.14, "O265": 2.15, "O145": 2.31, "O196": 2.32, "O243": 2.77}}, "distances_across_the_vacancy_angstrom": {"Zr238–Zr171": {"now": 3.86, "clean": 3.58}, "Zr177–Zr171": {"now": 4.19, "clean": 3.61}, "Zr238–Zr177": {"now": 3.61, "clean": 3.69}}, "new_bonds_between_host_atoms_angstrom": {"N11–Zr152": 2.84, "Zr136–O239": 2.3, "Zr140–O268": 2.47, "O142–Zr254": 2.42, "O145–Zr171": 2.31, "O149–Zr272": 2.39, "O159–Zr250": 2.52, "O160–Zr247": 2.54, "Zr171–O243": 2.77, "Zr173–O257": 2.44, "Zr173–O269": 2.1, "Zr177–O296": 2.37, "Zr183–O193": 2.28, "O186–Zr212": 2.41, "O215–Zr249": 2.23, "Zr238–O243": 2.13, "Zr242–O253": 2.21, "Zr250–O278": 2.2}, "broken_bonds_angstrom": {"Zr136–O168": 3.07, "Zr136–O248": 2.91, "O137–Zr152": 3.33, "Zr140–O160": 3.25, "O142–Zr173": 3.38, "O155–Zr249": 3.37, "O165–Zr172": 3.38, "Zr171–O222": 3.48, "Zr173–O193": 3.33, "Zr177–O285": 3.31, "O215–Zr247": 2.85, "O240–Zr250": 3.04, "O241–Zr254": 3.5, "O243–Zr249": 4.59, "Zr250–O259": 3.21}, "largest_move_of_a_host_atom_angstrom": {"within 5 Å": 1.71, "beyond": 1.21}}}, "electrons": {"HSE06": {"oxide_edges_nearest_the_defect_in_the_clean_stack_eV": {"valence": -3.15, "conduction": 1.91}, "those_edges_as_the_layer_of_defects_shifts_them_eV": {"valence": -3.4, "conduction": 1.66}, "peaks_that_it_adds_in_that_gap": "none found", "bader_electrons_gained_by_the_electrode": 0.73, "bader_charges": {"Zr238": 2.75, "Zr177": 2.72, "Zr171": 2.7}, "their_changes_from_the_clean_stack": {"Zr238": 0.01, "Zr177": -0.02, "Zr171": -0.02}, "spin_on_the_near_atoms_muB": 0.0, "shift_of_the_oxide's_bands_eV_by_distance_from_that_interface": {"4 Å": -0.38, "7 Å": -0.22, "11 Å": -0.27, "13 Å": -0.21, "16 Å": -0.17}}, "LAK": {"oxide_edges_nearest_the_defect_in_the_clean_stack_eV": {"valence": -2.43, "conduction": 1.67}, "those_edges_as_the_layer_of_defects_shifts_them_eV": {"valence": -2.84, "conduction": 1.26}, "peaks_that_it_adds_in_that_gap": [{"eV": 1.26, "state": "empty", "states_on_the_near_atoms": 1.2, "mostly_on": ["Zr272"]}], "bader_electrons_gained_by_the_electrode": 0.7, "bader_charges": {"Zr238": 2.71, "Zr177": 2.72, "Zr171": 2.71}, "their_changes_from_the_clean_stack": {"Zr238": -0.01, "Zr177": 0.0, "Zr171": 0.01}, "spin_on_the_near_atoms_muB": 0.0, "shift_of_the_oxide's_bands_eV_by_distance_from_that_interface": {"4 Å": -0.41, "8 Å": -0.41, "11 Å": -0.34, "13 Å": -0.35, "16 Å": -0.23}}, "r²SCAN": {"oxide_edges_nearest_the_defect_in_the_clean_stack_eV": {"valence": -2.32, "conduction": 1.67}, "those_edges_as_the_layer_of_defects_shifts_them_eV": {"valence": -2.74, "conduction": 1.25}, "peaks_that_it_adds_in_that_gap": "none found", "bader_electrons_gained_by_the_electrode": 0.69, "bader_charges": {"Zr238": 2.68, "Zr177": 2.69, "Zr171": 2.67}, "their_changes_from_the_clean_stack": {"Zr238": -0.01, "Zr177": 0.0, "Zr171": 0.0}, "spin_on_the_near_atoms_muB": 0.0, "shift_of_the_oxide's_bands_eV_by_distance_from_that_interface": {"4 Å": -0.42, "8 Å": -0.42, "11 Å": -0.36, "13 Å": -0.35, "16 Å": -0.23}}}, "in_a_second_code": {"about": "r²SCAN single points in VASP at 600 eV, on the same structures and 2×2×1 mesh, with and without spin, and with its own molecules' energies and our DFT code's step to the denser mesh.", "formation_energy_eV": 2.96}, "run_times": ["search of the defect's forms with the learned potential PET-MAD, 5 runs (297 to 299 atoms): 159 to 571 s each on 16 vCPUs (AMD EPYC, Intel Xeon).", "relaxation with r²SCAN in our DFT code, 19 runs (297 to 299 atoms): 122 to 1,565 s each on 16 vCPUs (AMD EPYC, AMD EPYC 9755, Intel Xeon).", "single point with r²SCAN in our DFT code, 12 runs (297 to 299 atoms): 236 to 1,153 s each on 32 vCPUs (AMD EPYC, Intel Xeon).", "relaxation with r²SCAN in our DFT code, 5 runs (297 atoms): 573 to 1,678 s each on 32 vCPUs (AMD EPYC 9755, Intel Xeon).", "relaxations with a learned potential, and not DFT, 5 runs (297 to 299 atoms): 10 to 18 s each on one shared H100.", "single point with HSE06 in our DFT code, 6 runs (297 to 299 atoms): 178 to 221 s each on one H200.", "relaxation with HSE06 in our DFT code (298 atoms): 37 s on one H200.", "relaxation with HSE06 in our DFT code, 3 runs (297 to 298 atoms): 57 to 190 s each on one H100.", "single point with HSE06 in our DFT code (297 atoms): 171 s on one H100.", "single point with LAK in our DFT code, 6 runs (297 to 299 atoms): 547 to 1,305 s each on 32 vCPUs (AMD EPYC, Intel Xeon).", "survey of an interstitial's places with the learned potential PET-MAD, 2 runs (299 atoms): 156 to 189 s each on 16 vCPUs (AMD EPYC).", "single point with PBEsol in our DFT code, 5 runs (297 to 299 atoms): 417 to 1,235 s each on 32 vCPUs (AMD EPYC, Intel Xeon)."]}